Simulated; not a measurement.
{"formula": "MgZn2N2", "space_group": "P-3m1", "property": "vacancy", "of": {"defect": "Mg vacancy", "charge": 0}, "method": {"name": "r²SCAN supercell, relaxed in a fixed cell", "program": "dft", "known_error": "In 25 pure metals the vacancy's energy was 0.3 eV from the measured one on average and up to 1.1 eV off, and five vacancies other than O's in compounds with a gap were 0.2 to 1.1 eV too low; no alloy or metallic compound was checked, and of magnetic compounds only two oxides, whose O vacancies were 0.3 and 0.9 eV too high."}, "notes": ["It is in a supercell of 80 atoms that repeats every 10.5 Å.", "In the compound the chemical potential of Mg is at most its element's, and wherever it is lower, the vacancy costs less by as much.", "Only the neutral defect was calculated, though in a crystal with a gap a charged one may cost less."], "caution": "Some of these results are doubtful; see the notes after them.", "values": {"formation_energy_with_its_atom_put_in_its_element_eV": 2.7, "the_same_with_no_atom_moved_eV": 5.32, "element_as": "hcp Mg (space group P6_3/mmc)", "change_of_net_moment_muB": 0.0}, "structure": {"cell": {"a": 3.309, "c": 5.73}, "sites": [["Mg", "1a", 0, 0, 0], ["Zn", "2d", "1/3", "2/3", 0.3476], ["N", "2d", "1/3", "2/3", 0.7665]], "relaxed_in": "r²SCAN", "starting_structure": "a calculated one from the Alexandria database"}, "ground_state": {"method": "r²SCAN", "program": "dft", "energy_above_hull_meV_per_atom": 30, "magnetic_order": "none"}, "notes_on_the_results": {"notes": ["Relaxing moves the nearest atoms: 6 N by 0.14 Å outwards on average; 6 Zn by 0.45 Å inwards. The distances that shorten by 0.4 Å or more, to under 3.6 Å, are 6 Zn–Zn from 4.42 to 3.43 Å, 2 N–Zn from 3.33 to 2.78 Å and 4 N–Zn from 3.33 to 2.92 Å.", "The crystal's gap in r²SCAN is 0.69 eV, and the vacancy leaves 2.0 holes in the valence band or near it. Electrons or holes crowd the band of so small a cell, and an estimate of that, 0.43 eV, has been taken off the energy. Even so, the vacancy's energy can lie 0.5 eV from a lone one's.", "Many real oxides, nitrides and halides trap a hole on one or two anions beside a cation's vacancy, and a functional without exact exchange tends to spread it. So such a vacancy's empty levels may lie much deeper in the gap, and nothing here shows that it is a shallow acceptor.", "One Mg lies 6.6 Å away, about as far as the supercell reaches, yet its bond to one Zn, which is 5.3 Å from the defect, goes from 2.76 to 2.91 Å. So the distortion may be that of the defect and its copies together, and a lone one's may differ. A learned potential (PET-OMat) gave DFT its first guess, and found no other low minimum by pushing the atoms around this vacancy. From the undistorted crystal, DFT reached the same energy. Two further starting structures for DFT had a new bond between two of the vacancy's anions. Those gave no clearly lower form. Also relaxed: the same site from a starting structure with bonded anions, 3.62 eV higher (its largest move is N's 0.91 Å and its shortest new contact is N–N at 1.61 Å).", "The remaining notes are on the crystal's structure and ground state.", "At its size, the gap in r²SCAN is typically 20 to 40% too narrow, by our tests, and can be under half the real one."]}, "run_times": {"this_property": ["The learned potential PET-OMat, relaxations of a supercell with a vacancy (79 atoms, 1 defect position): 69 s on 16 vCPUs (AMD EPYC).", "r²SCAN relaxation in a fixed cell, 5 runs (16 k-points): from 32 s (79 atoms, 6 steps) to 63 s (79 atoms, 10 steps) on 16 vCPUs (AMD EPYC), summing to 3.7 min.", "r²SCAN single point, 10 runs (79 atoms): from 17 s (16 k-points) to 54 s (16 k-points, spin-polarised) on 16 vCPUs (AMD EPYC), summing to 6.2 min.", "r²SCAN single point, 2 runs (5 atoms): 8 s (256 k-points) and 21 s (960 k-points) on 4 vCPUs (AMD EPYC).", "Together these used 3.0 vCPU-hours.", "Its runs, timed or not, include those on the perfect crystal, but not any shared ones behind its element's energy."]}}